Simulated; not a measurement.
{"formula": "YScO3", "space_group": "P6_3/mmc", "property": "Seebeck coefficient against doping and temperature", "of": {"carriers": "holes"}, "method": {"name": "Boltzmann equation at a constant relaxation time, on HSE06's bands with spin–orbit coupling, as our own script fitted them to its levels and r²SCAN's", "program": "The DFT code and BoltzTraP2 26.3.1", "known_error": "In our only tests with gaps over 1 eV in r²SCAN, on three oxides and TiCoSb, whose gaps reach 2.2 eV, it fell short of all 14 measured coefficients, typically by a third. Our checks add no k-points between the lines that a note describes, so a value can occasionally be off by several times what they show, above all where many bands cross near an edge, as in a supercell."}, "notes": ["Each mass is that of one parabolic band with as many holes and the same conductivity or Seebeck coefficient.", "The values without an axis are for grains of all orientations side by side.", "While one sign of carrier conducts, the coefficient depends on how the relaxation time changes with energy, and not on its length. The second set of values has scattering in proportion to the density of states, which in doped crystals missed measurements by more, nearly always falling short, and sometimes had the wrong sign.", "Doping only moves the Fermi level in the static crystal's bands, which is crude at 10²¹ per cm³. Phonon drag and polarons are left out, and whether the crystal can be so doped or so heated isn't calculated.", "The remaining notes are on the crystal's structure and ground state.", "The gap in r²SCAN is typically 20 to 30% too narrow, by our tests."], "caution": "Some of these results are doubtful; see the notes after them.", "values": {"net_doping_per_cm3": [1e+18, 1e+19, 1e+20, 1e+21], "seebeck_coefficient_microvolt_per_K": {"300 K": [615, 418, 231, 110], "600 K": [755, 557, 363, 194], "900 K": [825, 627, 430, 242]}, "seebeck_coefficient_with_scattering_by_density_of_states_microvolt_per_K": {"300 K": [543, 346, 160, 17], "600 K": [648, 450, 255, 85], "900 K": [722, 523, 327, 145]}, "seebeck_coefficient_by_axis_microvolt_per_K": {"a": {"300 K": [609, 412, 225, 100], "600 K": [741, 543, 348, 179], "900 K": [812, 613, 416, 230]}, "c": {"300 K": [622, 425, 239, 121], "600 K": [771, 573, 379, 209], "900 K": [838, 640, 443, 253]}}, "conductivity_over_relaxation_time_1e18_per_ohm_m_s": {"300 K": [0.021, 0.21, 2.0, 18], "600 K": [0.017, 0.17, 1.6, 15], "900 K": [0.013, 0.13, 1.3, 12]}, "conductivity_over_relaxation_time_by_axis_1e18_per_ohm_m_s": {"a": {"300 K": [0.018, 0.18, 1.7, 14], "600 K": [0.013, 0.13, 1.3, 11], "900 K": [0.0099, 0.099, 0.98, 8.9]}, "c": {"300 K": [0.026, 0.26, 2.6, 25], "600 K": [0.024, 0.24, 2.3, 22], "900 K": [0.02, 0.2, 2.0, 19]}}, "fermi_level_below_the_valence_band_top_eV": {"300 K": [-0.12, -0.05, 0.01, 0.12], "600 K": [-0.31, -0.19, -0.06, 0.08], "900 K": [-0.53, -0.35, -0.17, 0.02]}, "conductivity_mass_in_electron_masses": {"300 K": [1.4, 1.4, 1.4, 1.6], "600 K": [1.7, 1.7, 1.7, 1.9], "900 K": [2.1, 2.1, 2.1, 2.3]}, "seebeck_mass_in_electron_masses": {"300 K": [2.6, 2.6, 2.7, 4.0], "600 K": [3.8, 3.8, 3.9, 4.6], "900 K": [4.3, 4.4, 4.4, 4.6]}, "highest_power_factor_over_relaxation_time_1e10_W_per_m_K2_s": {"300 K": 21, "600 K": 56, "900 K": 72}, "doping_at_that_power_factor_per_cm3": {"300 K": 1e+21, "600 K": 1e+21, "900 K": 1e+21}, "seebeck_coefficient_at_that_power_factor_microvolt_per_K": {"300 K": 110, "600 K": 194, "900 K": 242}, "gap_of_these_bands_eV": 4.91}, "structure": {"cell": {"a": 3.566, "c": 12.27}, "sites": [["Y", "2a", 0, 0, 0], ["Sc", "2c", "1/3", "2/3", 0.25], ["O", "2b", 0, 0, 0.25], ["O", "4f", "1/3", "2/3", 0.0825]], "relaxed_in": "r²SCAN", "starting_structure": "a calculated one from the Materials Project"}, "ground_state": {"method": "r²SCAN", "program": "dft", "energy_above_hull_meV_per_atom": 37, "magnetic_order": "none"}, "notes_on_the_results": {"notes": ["The bands are r²SCAN's, corrected by a fit to HSE06's own levels at 41 k-points. Near the edges the fit misses a point that is left out of it by about 2 meV, on average.", "The bands have a gap of 4.91 eV.", "The sums count the calculated bands' states within 1.2 eV of the band edges, with BoltzTraP2's limit on the Fermi function's argument (fd._FD_XMAX) set to 60. For the second set, our script finds the mean squared velocity at each energy in bins of 0.005 meV, on up to eight randomly shifted k-meshes.", "BoltzTraP2 interpolated the bands from 392 k-points that symmetry leaves distinct, and misses further points near the edges by about 1 meV. The crystal's lattice planes lie up to 12.3 Å apart, so each k-point near a band edge was put on a line of 12 across the zone, at right angles to those planes. As a check, the sums were repeated with lines of half as many, and with a Fourier series that is smoother from one line to the next, each time with other random shifts. That changes the given tables of Seebeck coefficients and conductivities by 2% or less, with a coefficient's size taken as at least 86 μV/K and at most 500.", "The highest power factor is sought among the dopings of 10¹⁷ to 10²¹ per cm³ that give the coefficient the carriers' own sign, and leave the Fermi level within 0.5 eV of the gap. At 300, 600 and 900 K it is still rising at one of those limits.", "The remaining notes are on the crystal's structure and ground state.", "Another structure of this formula, one from the Materials Project in space group Pnma, lies 21 meV per atom below the crystal."]}, "run_times": {"this_property": ["r²SCAN+SOC single point with band energies, 5 runs (10 atoms, 98 k-points): from 10 s (bands at 24 k-points) to 17 s (bands at 120 k-points) on 16 vCPUs (AMD EPYC), summing to 66 s.", "r²SCAN+SOC single point with band energies, 2 runs (10 atoms, 98 k-points): 20 s (bands at 10 k-points) and 23 s (bands at 14 k-points) on 4 vCPUs (AMD EPYC).", "Gaussian-process model of a hybrid's correction to the bands, 3 runs: 1 s each on 4 vCPUs (AMD EPYC), summing to 3 s.", "HSE06+SOC single point with band energies, 2 runs (10 atoms, 50 k-points, light settings): 52 s (bands at 13 k-points) and 62 s (bands at 18 k-points) on 16 vCPUs (AMD EPYC).", "BoltzTraP2, band interpolation and Boltzmann transport, 3 runs (10 atoms, 8 bands): from 21 s to 23 s (both of those: 392 irreducible k-points) on 4 vCPUs (AMD EPYC), summing to 67 s.", "Together these used 56 vCPU-minutes."]}}